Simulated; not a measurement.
{"formula": "Pb2Pd(SeO3)2Cl2", "space_group": "P2_1/c", "property": "orbital make-up of the electronic states", "method": {"name": "r²SCAN, with Löwdin's projections of the states", "program": "our DFT code", "known_error": "In our tests on 61 crystals, our DFT code and VASP agreed within 0.05 eV on a centre and 1 point on a share nine times in ten, but another choice of orbitals often changes a share by 10 to 60% of itself, and typically moves a centre by 0.1 eV, or by 0.3 for an early metal's d and 0.7 for a metal's p."}, "notes": ["Our DFT code projects the states on free atoms' orbitals, made orthogonal by Löwdin's method, and our own script averages over energy, so counts and shares are approximate.", "A shell's centre is the mean energy of the middle 80% of its filled states, over all its element's atoms, and its marks are the means around their 10% and 90% points. Its count includes its share of the bonds, so a formally empty shell has one too.", "What a shell has below the lowest energy that is counted, as in the 2s bands of N, O and F, is left out, so its count can be short.", "Energies are from the valence-band top, and states are counted down to −12 eV, or −17 for Pb 6s. A shell may have gaps between its marks, so its centre is a mean and needn't be a level. Weight in a distant band can pull a mark far out, and the centre too.", "The shares of the highest filled and the lowest empty state are means over any states that are degenerate with them. Those within 0.3 eV can differ, since a flatter band nearby can outweigh that state.", "The rest of the states lies in shells that aren't named, such as most elements' outer s, or in no orbital, as between the atoms. Most metals' empty p shells aren't projected on, so their neighbours' counts and shares take in part of that weight.", "These states are calculated without spin–orbit coupling, which would split Pb 6p and Se 4p.", "The remaining notes are on the crystal's structure and ground state.", "In our tests on compounds of Rh, Ir, Pd, Pt or Au with oxygen or a halogen, the gap in r²SCAN was typically 30 to 50% narrower than HSE06's, which may itself be too wide."], "values": {"filled_shells": {"Pb 6s": {"electrons_per_atom": 1.9, "centre_eV": -5.89, "lower_mark_eV": -7.8, "upper_mark_eV": -1.1}, "Pb 6p": {"electrons_per_atom": 0.9, "centre_eV": -3.51, "lower_mark_eV": -6.5, "upper_mark_eV": -1.3}, "Pd 4d": {"electrons_per_atom": 8.7, "centre_eV": -1.64, "lower_mark_eV": -4.8, "upper_mark_eV": -0.3}, "Se 4p": {"electrons_per_atom": 2.1, "centre_eV": -5.35, "lower_mark_eV": -7.2, "upper_mark_eV": -1.8}, "Cl 3p": {"electrons_per_atom": 5.4, "centre_eV": -2.7, "lower_mark_eV": -4.6, "upper_mark_eV": -0.9}, "O 2p": {"electrons_per_atom": 4.9, "centre_eV": -3.42, "lower_mark_eV": -7.0, "upper_mark_eV": -1.2}}, "shares_within_0.3_eV_of_the_valence_band_top_percent": {"Pd 4d": 51, "O 2p": 34, "Cl 3p": 7, "Pb 6s": 3, "Se 4p": 2, "Pb 6p": 1, "the rest": 3}, "shares_within_0.3_eV_of_the_conduction_band_bottom_percent": {"Pd 4d": 47, "Cl 3p": 21, "O 2p": 17, "Pb 6p": 3, "Se 4p": 3, "the rest": 9}, "shares_of_the_highest_filled_state_percent": {"Pd 4d": 32, "O 2p": 29, "Cl 3p": 19, "Pb 6s": 9, "Se 4p": 5, "Pb 6p": 1, "the rest": 5}, "shares_of_the_lowest_empty_state_percent": {"Pd 4d": 48, "Cl 3p": 17, "O 2p": 14, "Pb 6p": 6, "Se 4p": 4, "the rest": 11}}, "structure": {"cell": {"a": 8.354, "b": 5.285, "c": 13.144, "beta": 124.04}, "sites": [["Pb", "4e", 0.3365, 0.0591, 0.8063], ["Pd", "2a", 0, 0, 0], ["Se", "4e", 0.2894, 0.0371, 0.5258], ["Cl", "4e", 0.0593, 0.5844, 0.6903], ["O", "4e", 0.1723, 0.2003, 0.5807], ["O", "4e", 0.4309, 0.2348, 0.0242], ["O", "4e", 0.4391, 0.6152, 0.1621]], "relaxed_in": "r²SCAN", "starting_structure": "a calculated one from the Materials Project"}, "ground_state": {"method": "r²SCAN", "program": "our DFT code", "energy_above_hull_meV_per_atom": 0, "magnetic_order": "none"}, "run_times": {"this_property": ["Our DFT code, r²SCAN single point with density of states (26 atoms, 45 k-points, 385-point k-mesh for the density of states): 73 s on 16 vCPUs (AMD EPYC)."]}}